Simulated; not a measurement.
{"formula": "Ba2CaBiO6", "space_group": "Fm-3m", "property": "relaxed structure and formation energy", "method": {"name": "r²SCAN", "program": "dft", "known_error": "On oxides and halides in our tests, it missed measured formation enthalpies by 0.07 eV per atom and volumes by 1% on average. Its competing phases and elements may have used any of our builds. Put on one zero, their energies agreed within 0.13 meV per atom in nine of ten, but about one magnetic run in fifty ended in another state."}, "notes": ["A learned potential took the relaxation's first steps, and DFT finished it. No distortion of lower symmetry was looked for, except any that an order of spins or orbitals brings, so the crystal may be unstable against one.", "The values with spin–orbit coupling rest on a further run, with no atom moved and the spins started along c. All the others leave it out. In our tests on four compounds of Pb, formation energies lay 0.12 eV per atom below measured enthalpies on average without the coupling, and 0.03 below with it.", "The hull is built from a list of measured and predicted phases of these elements, in the same method. Most of those were relaxed by a learned potential and then loosely by DFT, which in a few left the potential's cell as it was.", "Without spin–orbit coupling, which lowers free atoms of Tl, Pb, Bi and Po, the cohesive energy is too high.", "The states at the Fermi level are averaged over about 0.1 eV.", "The formation energy is relative to bcc Ba, fcc Ca, rhombohedral Bi and O₂ molecules.", "Our list of phases has no other structure of this formula, so none was compared.", "The relaxed crystal is itself among the listed phases, one from the Materials Project.", "r²SCAN can give a metal moments that are too large, or that the real one lacks, and can choose the wrong order."], "caution": "Some of these results are doubtful; see the notes after them.", "values": {"formation_energy_eV_per_atom": -2.238, "energy_above_hull_meV_per_atom": 78, "cohesive_energy_eV_per_atom": 4.79, "band_gap_eV": 0.0, "states_at_fermi_level_per_eV_per_atom": 0.6, "unenhanced_sommerfeld_coefficient_mJ_per_K2_per_mol_of_atoms": 1.42, "density_g_per_cm3": 6.35, "volume_Å3_per_atom": 16.2, "magnetic_order": "ferromagnetic", "kind_of_order_is_decided_in_this_method": true, "net_moment_μB_per_formula_unit": 1.0, "formation_energy_with_spin_orbit_eV_per_atom": -2.192, "band_gap_with_spin_orbit_eV": 0.0, "states_at_fermi_level_with_spin_orbit_per_eV_per_atom": 0.61, "dimensions_of_bonding": 3, "is_polar": false, "nearest_neighbours_Å": {"Bi–O": 2.08, "Ca–O": 2.25, "Ba–O": 3.06}, "neighbours": {"Ba": "12 O at 3.06 Å [BaO₁₂ cuboctahedron]", "Ca": "6 O at 2.25 Å [CaO₆ octahedron]", "Bi": "6 O at 2.08 Å [BiO₆ octahedron]", "O": "1 Bi at 2.08 Å, 1 Ca at 2.25 Å and 4 Ba at 3.06 Å"}, "shortest_distances_of_other_pairs_Å": {"Ba–Ca": 3.75, "Ba–Bi": 3.75}, "lowest_mixture_of_other_formulas": [{"formula": "Ba3CaBi2O9", "space_group": "Immm", "share_of_atoms": 0.75, "formation_energy_eV_per_atom": -2.241, "structure_is_from": "the Materials Project"}, {"formula": "BaO2", "space_group": "I4/mmm", "share_of_atoms": 0.15, "formation_energy_eV_per_atom": -2.087, "structure_is_from": "the Materials Project"}, {"formula": "CaO", "space_group": "Fm-3m", "share_of_atoms": 0.1, "formation_energy_eV_per_atom": -3.219, "structure_is_from": "the Materials Project"}], "energy_above_that_mixture_meV_per_atom": 78}, "structure": {"cell": {"a": 8.654}, "sites": [["Ba", "8c", 0.25, 0.25, 0.25], ["Ca", "4a", 0, 0, 0], ["Bi", "4b", 0.5, 0.5, 0.5], ["O", "24e", 0.26, 0, 0]], "relaxed_in": "r²SCAN", "before_relaxation": {"source": "a calculated one from the Open Quantum Materials Database", "space_group": "Fm-3m", "cell": {"a": 8.636}, "sites": [["Ba", "8c", 0.25, 0.25, 0.25], ["Ca", "4a", 0, 0, 0], ["Bi", "4b", 0.5, 0.5, 0.5], ["O", "24e", 0.2581, 0, 0]]}}, "notes_on_the_results": {"notes": ["Through its 12 O, Ba shares faces with 6 Ba, 4 Ca and 4 Bi, and corners with 12 Ba. Through its 6 O, Ca shares faces with 8 Ba, and corners with 6 Bi. Through its 6 O, Bi shares faces with 8 Ba, and corners with 6 Ca.", "The crystal's carriers and moments are those of holes in its anions' p bands. A functional without exact exchange spreads such holes too far, and so can a hybrid on the same symmetric structure. A real crystal would probably trap them, on single anions or in bonds between two, and not be a magnetic metal."]}, "run_times": {"relaxation_and_ground_state": ["The learned potential PET-MAD, first guess at the structure, which DFT may not use (10 atoms): 8 s on 4 vCPUs (AMD EPYC).", "r²SCAN single point, 13 runs: from 3 s (10 atoms, 5×5×5 k-mesh, light settings) to 18 s (20 atoms, 64 k-points, spin-polarised, light settings) on 4 vCPUs, summing to 1.8 min.", "r²SCAN single point (20 atoms, 64 k-points, spin-polarised, light settings): 8 s on 16 vCPUs (Intel Xeon).", "r²SCAN relaxation (10 atoms, 6×6×6 k-mesh, spin-polarised, 3 steps): 8 s on 16 vCPUs (Intel Xeon).", "r²SCAN single point with band energies (10 atoms, 8×8×8 k-mesh, bands at 68 k-points, spin-polarised): 9 s on 16 vCPUs (Intel Xeon).", "r²SCAN single point with band energies (10 atoms, 8×8×8 k-mesh, bands at 2 k-points, spin-polarised): 17 s on 4 vCPUs (Intel Xeon).", "r²SCAN single point with density of states (10 atoms, 5×5×5 k-mesh, 10×10×10 k-mesh for the density of states, spin-polarised): 10 s on 4 vCPUs (AMD EPYC).", "r²SCAN+SOC single point with density of states (10 atoms, 5×5×5 k-mesh, 10×10×10 k-mesh for the density of states): 24 s on 16 vCPUs (Intel Xeon).", "Together these used 23 vCPU-minutes."]}}